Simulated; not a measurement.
{"formula": "TaRu", "space_group": "P4/mmm", "property": "a calculation that gave no result", "of": {"calculation": "a random alloy's supercell", "settings": {"element": "Ta", "by": "V", "share": 0.5}}, "method": {"name": "a random alloy's supercell, for the crystal as relaxed in r²SCAN", "program": "dft"}, "notes": ["Those differ slightly, which adds to the error of any difference between the runs, and can by itself fail a check.", "The remaining notes are on the crystal's structure and ground state.", "A real form can lie above another if it is made at high pressure or temperature. DFT can also misrank two forms, as r²SCAN puts rutile above anatase, and hcp Co above bcc."], "caution": "The crystal's structure or ground state is in some doubt; see the notes after the results.", "structure": {"cell": {"a": 3.044, "c": 3.393}, "sites": [["Ta", "1a", 0, 0, 0], ["Ru", "1d", 0.5, 0.5, 0.5]], "relaxed_in": "r²SCAN", "starting_structure": "a measured one from the Crystallography Open Database"}, "ground_state": {"method": "r²SCAN", "program": "dft", "energy_above_hull_meV_per_atom": 76, "magnetic_order": "none"}, "notes_on_the_results": {"notes": ["It was stopped before it finished.", "The remaining notes are on the crystal's structure and ground state.", "The crystal lies 76 meV per atom above another structure of this formula, one from our own calculations in space group P2/m."]}, "run_times": {"this_calculation": ["The learned potential PET-OMat, first guess at the structure, which DFT may not use (2 atoms): 10 s on 4 vCPUs (AMD EPYC).", "r²SCAN single point, 7 runs: from 6 s (2 atoms, 320 k-points, spin-polarised) to 15 s (8 atoms, 512 k-points, spin-polarised, light settings) on 4 vCPUs (AMD EPYC), summing to 55 s.", "r²SCAN relaxation, 5 runs (2 atoms): from 7 s (1,296 k-points, spin-polarised, 2 steps) to 24 s (3,168 k-points, spin-polarised, 7 steps) on 4 vCPUs (AMD EPYC), summing to 80 s.", "r²SCAN relaxation, 2 runs (spin-polarised, 5 steps): 11 s (2 atoms, 7,680 k-points) and 24 s (4 atoms, 3,840 k-points) on 16 vCPUs (AMD EPYC).", "r²SCAN single point, 3 runs (4 atoms, spin-polarised, light settings): from 9 s to 36 s (both of those: 1,008 k-points) on 4 vCPUs, summing to 60 s.", "r²SCAN single point (8 atoms, 500 k-points, spin-polarised, light settings): 14 s on 16 vCPUs (AMD EPYC).", "r²SCAN relaxation, with its SCF unconverged, 3 runs (spin-polarised): from 2.1 min (4 atoms, 700 k-points, 11 steps) to 2.8 h (60 atoms, 48 k-points) on 16 vCPUs (AMD EPYC), summing to 4.1 h.", "r²SCAN relaxation (4 atoms, 700 k-points, spin-polarised, 9 steps): 3.2 min on 16 vCPUs (AMD EPYC).", "r²SCAN single point with band energies (2 atoms, 7,680 k-points, bands at 637 k-points, spin-polarised): 24 s on 4 vCPUs (Intel Xeon).", "The learned potential PET-OMat, relaxations of the shaken end members, with the choice of their supercell (60 atoms): 69 s on 4 vCPUs (AMD EPYC).", "icet and the learned potential PET-OMat, search for a special quasirandom structure, and its relaxation to start DFT from (60 atoms): 35 s on 4 vCPUs (AMD EPYC).", "r²SCAN relaxation, out of memory (60 atoms, 48 k-points, spin-polarised): 6 s on 32 vCPUs (AMD EPYC).", "Together these used 67 vCPU-hours."]}}